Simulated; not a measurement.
{"material": "amorphous Ge₂₅As₁₀Se₆₅", "family": "selector and phase-change alloys", "design": {"base": "Se", "second": "As", "second_percent": 10, "third": "Ge", "third_percent": 25, "fourth": null, "fourth_percent": 0}, "nominal_atomic_percent": {"As": 10.0, "Ge": 25.0, "Se": 65.0}, "method": "One cell of this glass, which learned potentials quenched from the melt and DFT then relaxed. One cell's values scatter about the glass's. The melts were cooled under a load, which was chosen to bring six trial glasses near their measured densities. So fast a quench leaves more disorder than a real glass has, and the composition may really crystallise or unmix. VASP then calculated the cells in r²SCAN+rVV10 at one k-point, without spin. A cell counts as relaxed if no force is over 0.15 eV/Å. A learned potential proposes how the ions follow a strain or a field, and directions in which it slides are pinned. That can leave one cell's modulus a fifth too high. The moduli are Voigt's averages, an upper bound. Neighbours are counted within 0.4 Å of the sum of their covalent radii but not across four-membered rings, and their means are over the atoms. The mean bond length averages each kind of bond's median. The formation energy is from the elements' crystals and molecules, whose runs had their own cutoff and k-meshes, with no correction. The electrons' responses are plain r²SCAN's. The spectrum is of independent electrons on a finer mesh, with the empty bands raised by HSE06's shift. Tauc's line is fitted where α is 100,000 to 400,000 per cm. The index is at 1550 nm, from that spectrum alone. The index leaves out the defects' absorption, below the Tauc gap or under 0.25 eV in r²SCAN. A nearly gapless cell's index can be a fifth from the others'.", "check_against_measurements": {"summary": "Against measurements on chalcogenide films and glasses, this method's mean error, and its root-mean-square error in a change, were: density 3% low and 4% (32 cases, and 1 with no value); Young's modulus 14% low and 20% (32 cases); index 7% high and 11% (18 cases); dielectric constant κ 4% high and 24% (8 cases, and 2 with no value); Tauc gap 22% low and 29% (27 cases). Over amorphous materials of all sorts, they were 1% high and 2% for 50 bond lengths, and 1% high and 13% for 53 coordination numbers. Between like materials the Tauc gap did no better than predicting no change. There were too few cases to judge dielectric constant κ. No formation energy or thermal conductivity was compared.", "properties": {"density": {"bar": "met", "least_change_taken_as_resolved": "10%"}, "Young's modulus": {"bar": "missed, with an error in a change of 20%, against a bar of 13% and 44% for predicting no change", "least_change_taken_as_resolved": "22%"}, "refractive index": {"bar": "missed, with an error in a change of 11%, against a bar of 3.5% and 22% for predicting no change", "least_change_taken_as_resolved": "13%"}, "mean bond length": {"bar": "missed, with an error in a change of 2.7% among films, against a bar of 2% and 22% for predicting no change", "least_change_taken_as_resolved": "4%"}, "mean coordination number": {"bar": "missed, with an error in a change of 13% (15% among films), against a bar of 10% and 69% for predicting no change", "least_change_taken_as_resolved": "17%"}}, "failed": {"Tauc gap, between like materials": "an error in a change of 29%, against a bar of 9% and 24% for predicting no change"}}, "atoms_in_the_cell": {"As": 10, "Ge": 25, "Se": 65}, "density_g_per_cm3": 4.115, "youngs_modulus_gpa": 13.575, "mean_coordination": 2.6, "mean_bond_length_angstrom": 2.392, "formation_energy_ev_per_atom": -0.164, "static_dielectric_constant": 8.951, "refractive_index": 2.486, "tauc_gap_ev": 1.73, "bulk_modulus_gpa": 11.468, "shear_modulus_gpa": 5.21, "electronic_dielectric_constant": 6.048, "hse06_gap_between_levels_at_gamma_ev": 2.01, "failures": [], "structure_from_the_learned_potential": {"cubic_cell_side_angstrom": 14.568, "positions_angstrom": {"As": [[14.184, 7.462, 11.22], [3.306, 12.01, 13.416], [3.56, 0.881, 11.397], [3.143, 14.35, 1.17], [3.96, 5.698, 2.515], [5.971, 9.291, 9.341], [13.218, 5.532, 12.582], [1.333, 9.636, 1.293], [3.938, 5.126, 9.939], [0.585, 1.831, 3.103]], "Ge": [[8.409, 5.44, 12.792], [10.456, 0.469, 0.741], [9.742, 4.455, 6.118], [6.888, 11.424, 7.256], [13.107, 12.629, 10.264], [6.458, 8.019, 3.757], [13.405, 6.737, 1.756], [8.782, 7.96, 11.036], [7.202, 9.962, 1.425], [8.534, 13.007, 5.29], [13.307, 10.198, 2.869], [1.654, 2.598, 5.208], [4.273, 2.55, 2.836], [1.396, 13.544, 5.687], [9.003, 2.924, 14.248], [8.77, 1.419, 7.891], [14.22, 0.695, 11.231], [13.139, 4.464, 4.881], [10.866, 1.594, 4.382], [10.208, 11.813, 2.178], [1.953, 7.812, 8.392], [11.708, 9.943, 10.567], [5.637, 2.58, 8.94], [1.514, 10.636, 7.063], [1.23, 3.034, 12.528]], "Se": [[1.091, 14.015, 3.312], [4.063, 6.755, 8.138], [13.014, 4.483, 2.478], [4.41, 7.41, 0.845], [0.801, 5.079, 13.606], [0.406, 0.992, 13.481], [6.734, 11.596, 9.582], [6.76, 2.21, 6.865], [10.143, 3.319, 8.16], [11.88, 11.809, 3.854], [6.017, 10.337, 3.449], [8.52, 7.525, 4.788], [0.145, 2.863, 10.41], [2.225, 2.782, 1.633], [3.969, 3.122, 5.097], [4.992, 0.302, 2.555], [5.772, 0.709, 10.436], [5.764, 4.154, 1.957], [6.73, 7.514, 1.287], [11.611, 5.928, 5.965], [12.422, 7.893, 9.637], [11.11, 2.0, 13.647], [10.157, 0.043, 6.138], [6.968, 11.242, 13.999], [9.223, 5.153, 0.443], [8.048, 8.144, 8.814], [1.894, 10.017, 9.347], [5.076, 10.453, 12.879], [8.274, 1.28, 1.209], [1.256, 8.443, 6.197], [3.654, 11.997, 1.213], [9.232, 3.236, 4.121], [11.965, 0.658, 2.549], [0.979, 10.466, 3.554], [8.742, 14.435, 9.47], [7.76, 5.751, 6.198], [10.652, 12.76, 0.04], [9.784, 9.886, 11.948], [6.333, 4.695, 9.754], [4.483, 14.15, 13.332], [1.348, 0.986, 6.955], [0.728, 13.546, 9.968], [3.218, 12.066, 6.167], [9.512, 9.558, 1.779], [7.556, 3.268, 12.418], [5.421, 9.577, 6.986], [3.35, 3.119, 8.663], [6.969, 7.31, 12.459], [11.986, 0.022, 10.975], [12.331, 8.105, 3.374], [1.16, 7.237, 1.686], [13.352, 10.959, 11.92], [12.772, 2.233, 5.62], [3.609, 2.984, 12.56], [8.386, 13.122, 2.935], [6.354, 13.4, 6.072], [10.098, 5.992, 11.216], [12.351, 7.107, 14.212], [14.248, 12.085, 6.506], [0.756, 4.763, 5.775], [9.036, 10.958, 6.301], [11.684, 11.499, 8.76], [0.736, 6.115, 9.564], [13.736, 10.445, 0.57], [4.612, 6.83, 4.532]]}}, "structure_relaxed_by_dft": {"cubic_cell_side_angstrom": 14.591, "positions_angstrom": {"As": [[14.059, 7.472, 11.334], [3.313, 11.768, 12.977], [3.497, 1.148, 10.879], [3.129, 0.115, 0.147], [3.82, 6.061, 2.804], [5.96, 9.401, 9.446], [13.174, 5.508, 12.741], [1.48, 8.596, 1.438], [4.1, 5.19, 9.969], [0.493, 1.58, 3.247]], "Ge": [[8.287, 5.494, 12.954], [10.497, 0.589, 0.883], [9.958, 4.486, 6.258], [6.902, 11.51, 7.291], [12.963, 12.738, 10.354], [6.893, 7.874, 3.61], [13.176, 6.535, 1.99], [8.742, 8.013, 11.211], [7.397, 10.152, 1.64], [8.494, 12.885, 5.056], [13.44, 10.055, 2.945], [1.829, 2.425, 5.116], [4.031, 2.689, 2.297], [1.5, 13.461, 5.683], [8.969, 3.04, 14.476], [8.785, 1.356, 7.75], [14.105, 0.825, 11.198], [13.277, 4.27, 4.969], [10.933, 1.565, 4.529], [11.01, 11.568, 1.746], [1.892, 7.815, 8.493], [11.596, 10.031, 10.725], [5.813, 2.63, 8.768], [1.541, 10.602, 7.096], [1.179, 3.099, 12.542]], "Se": [[1.302, 13.886, 3.338], [3.995, 6.728, 8.128], [12.713, 4.273, 2.625], [3.864, 8.089, 1.474], [0.814, 5.155, 13.62], [0.168, 1.138, 13.467], [6.617, 11.734, 9.624], [6.85, 2.268, 6.679], [10.139, 3.232, 8.266], [12.056, 11.739, 3.917], [6.33, 10.193, 3.759], [9.048, 7.439, 4.559], [0.164, 2.959, 10.382], [1.763, 2.777, 1.604], [4.122, 2.841, 4.67], [4.997, 0.64, 1.571], [5.862, 0.808, 10.289], [5.093, 4.584, 1.33], [6.958, 7.798, 1.217], [11.962, 5.773, 6.227], [12.289, 7.977, 9.764], [11.155, 2.27, 13.933], [10.108, 14.533, 6.131], [6.748, 11.759, 14.577], [9.007, 5.287, 0.625], [8.121, 8.366, 8.977], [1.934, 10.027, 9.399], [5.356, 10.485, 13.172], [8.326, 1.357, 1.423], [1.223, 8.393, 6.281], [2.807, 12.328, 0.648], [9.377, 3.302, 4.253], [11.972, 0.535, 2.714], [1.176, 10.071, 3.392], [8.536, 14.503, 9.443], [8.333, 6.193, 6.446], [10.765, 13.09, 14.463], [9.747, 9.909, 12.204], [6.465, 4.75, 9.641], [4.379, 13.978, 12.726], [1.664, 0.889, 6.945], [0.567, 13.637, 10.014], [3.274, 11.92, 6.122], [9.686, 9.601, 1.507], [7.531, 3.278, 12.594], [5.518, 9.559, 7.078], [3.463, 3.126, 8.725], [6.833, 7.329, 12.484], [11.865, 0.169, 10.948], [12.323, 8.031, 3.595], [0.907, 6.462, 2.306], [13.265, 11.084, 12.029], [12.854, 2.083, 5.815], [3.565, 2.867, 12.573], [8.73, 12.959, 2.78], [6.348, 13.373, 5.941], [10.039, 6.032, 11.425], [12.432, 7.144, 14.379], [14.332, 12.088, 6.576], [0.95, 4.595, 5.646], [9.063, 11.03, 6.408], [11.489, 11.594, 8.909], [0.65, 6.157, 9.68], [13.046, 10.551, 0.71], [5.338, 6.434, 4.612]]}}, "run_times": ["melt and quench on a learned NEP in LAMMPS, and an anneal on PET-MAD-S 1.6, 6 runs (100 atoms): 809 to 1,262 s each on 4 vCPUs (AMD EPYC, Intel Xeon).", "r²SCAN+rVV10 relaxation in VASP, 6 runs (100 atoms): 317 to 2,302 s each on 16 vCPUs (AMD EPYC, Intel Xeon).", "r²SCAN response to a field in VASP, 4 runs (100 atoms): 1,606 to 3,094 s each on 16 vCPUs (AMD EPYC).", "r²SCAN+rVV10 force constants in VASP, 4 runs (100 atoms): 506 to 665 s each on 16 vCPUs (AMD EPYC, Intel Xeon).", "r²SCAN+rVV10 elastic constants in VASP, 6 runs (100 atoms): 760 to 1,190 s each on 16 vCPUs (AMD EPYC, Intel Xeon).", "HSE06 levels in VASP, 4 runs (100 atoms): 191 to 423 s each on 16 vCPUs (AMD EPYC, Intel Xeon).", "r²SCAN optical spectrum in VASP, 4 runs (100 atoms): 344 to 481 s each on 16 vCPUs (AMD EPYC, Intel Xeon)."]}